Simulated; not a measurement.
{"formula": "MgSnO3", "space_group": "I4/mcm", "property": "Seebeck coefficient against doping and temperature", "of": {"carriers": "holes"}, "method": {"name": "Boltzmann equation at a constant relaxation time, on r²SCAN's bands with spin–orbit coupling", "program": "The DFT code and BoltzTraP2 26.3.1", "known_error": "In our only tests with gaps over 1 eV in r²SCAN, on three oxides and TiCoSb, whose gaps reach 2.2 eV, it fell short of all 14 measured coefficients, typically by a third."}, "notes": ["BoltzTraP2 interpolated the bands from 231 k-points that symmetry leaves distinct, and misses further points near the edges by about 2 meV.", "Each mass is that of one parabolic band with as many holes and the same conductivity or Seebeck coefficient.", "While one sign of carrier conducts, the coefficient depends on how the relaxation time changes with energy, and not on its length. The second set of values has scattering in proportion to the density of states, which in doped crystals missed measurements by more, nearly always falling short, and sometimes had the wrong sign.", "Doping only moves the Fermi level in the static crystal's bands, which is crude at 10²¹ per cm³. Phonon drag and polarons are left out, and whether the crystal can be so doped or so heated isn't calculated.", "The remaining notes are on the crystal's structure and ground state.", "The gap of an oxide of Zn, Cd, In or tetravalent Sn in r²SCAN is often half the real one."], "caution": "Some of these results are doubtful; see the notes after them.", "structure": {"cell": {"a": 5.491, "c": 7.815}, "sites": [["Mg", "4b", 0, 0.5, 0.25], ["Sn", "4c", 0, 0, 0], ["O", "4a", 0, 0, 0.25], ["O", "8h", 0.1615, 0.6615, 0]], "relaxed_in": "r²SCAN", "starting_structure": "a guess, made by putting other elements into another crystal's structure, and relaxing or resizing it with learned potentials"}, "values": {"net_doping_per_cm3": [1e+18, 1e+19, 1e+20, 1e+21], "seebeck_coefficient_microvolt_per_K": {"300 K": [816, 618, 419, 221], "600 K": [860, 661, 463, 263], "900 K": [878, 680, 482, 282]}, "seebeck_coefficient_with_scattering_by_density_of_states_microvolt_per_K": {"300 K": [802, 604, 407, 215], "600 K": [854, 656, 457, 258], "900 K": [876, 678, 479, 279]}, "seebeck_coefficient_by_axis_microvolt_per_K": {"a": {"300 K": [816, 617, 419, 221], "600 K": [858, 660, 461, 261], "900 K": [876, 677, 479, 279]}, "c": {"300 K": [846, 649, 454, 289], "600 K": [976, 779, 580, 382], "900 K": [990, 793, 595, 394]}}, "conductivity_over_relaxation_time_1e18_per_ohm_m_s": {"300 K": [0.012, 0.12, 1.2, 12], "600 K": [0.01, 0.1, 1.0, 10], "900 K": [0.0087, 0.087, 0.87, 8.5]}, "conductivity_over_relaxation_time_by_axis_1e18_per_ohm_m_s": {"a": {"300 K": [0.018, 0.18, 1.8, 18], "600 K": [0.015, 0.15, 1.5, 15], "900 K": [0.013, 0.13, 1.3, 12]}, "c": {"300 K": [0.00026, 0.0026, 0.025, 0.24], "600 K": [0.00045, 0.0045, 0.046, 0.48], "900 K": [0.00065, 0.0065, 0.065, 0.68]}}, "fermi_level_below_the_valence_band_top_eV": {"300 K": [-0.19, -0.13, -0.07, 0.0], "600 K": [-0.42, -0.3, -0.18, -0.06], "900 K": [-0.67, -0.49, -0.31, -0.13]}, "conductivity_mass_in_electron_masses": {"300 K": [2.3, 2.3, 2.3, 2.4], "600 K": [2.7, 2.7, 2.7, 2.8], "900 K": [3.2, 3.2, 3.2, 3.3]}, "seebeck_mass_in_electron_masses": {"300 K": [12, 12, 12, 12], "600 K": [8.5, 8.5, 8.5, 8.1], "900 K": [6.6, 6.6, 6.6, 6.3]}, "highest_power_factor_over_relaxation_time_1e10_W_per_m_K2_s": {"300 K": 58, "600 K": 70, "900 K": 67}, "doping_at_that_power_factor_per_cm3": {"300 K": 1e+21, "600 K": 1e+21, "900 K": 1e+21}, "seebeck_coefficient_at_that_power_factor_microvolt_per_K": {"300 K": 221, "600 K": 263, "900 K": 282}, "gap_of_these_bands_eV": 2.42}, "ground_state": {"method": "r²SCAN", "program": "dft", "energy_above_hull_meV_per_atom": 369, "magnetic_order": "none"}, "notes_on_the_results": {"notes": ["The bands have a gap of 2.42 eV, against a gap of 2.42 eV without spin–orbit coupling.", "Within 0.3 eV of their top, the valence bands have maxima at the zone-boundary point k = (0.5, 0.5, 0) (2 valleys) and at a point near k = (0.16, 0.16, 1) (4 valleys, 0.14 eV lower). Here k is in the reciprocal axes of the conventional cell. Valleys with a barrier of under 15 meV between them count as one.", "The values without an axis are for grains of all orientations side by side. It can conduct under 5% as well along c as it does at best, so the coefficient there is of little use.", "The highest power factor is sought among the dopings of 10¹⁷ to 10²¹ per cm³ that give the coefficient the carriers' own sign, and leave the Fermi level within 0.5 eV of the gap. At 300, 600 and 900 K it is still rising at one of those limits.", "The remaining notes are on the crystal's structure and ground state.", "Another structure of this formula, one from the Materials Project in space group R-3, lies 360 meV per atom below the crystal."]}, "run_times": {"this_property": ["r²SCAN+SOC single point with band energies, 3 runs (10 atoms, 75 k-points): from 7 s (bands at 40 k-points) to 16 s (bands at 183 k-points) on 16 vCPUs (AMD EPYC), summing to 31 s.", "BoltzTraP2, band interpolation and Boltzmann transport (10 atoms, 7 bands, 231 irreducible k-points): 6 s on 4 vCPUs (Intel Xeon).", "BoltzTraP2, band interpolation and search for valleys (10 atoms, 7 bands, 231 irreducible k-points): 3 s on 4 vCPUs (Intel Xeon).", "Together these used 8.9 vCPU-minutes."]}}